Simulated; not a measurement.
{"material": "amorphous Hf₇₃Si₁₅Bi₁₂ oxide", "family": "optical oxide films and glasses", "design": {"base": "Hf", "second": "Bi", "second_percent": 12, "third": "Si", "third_percent": 15, "fourth": null, "fourth_percent": 0}, "nominal_atomic_percent": {"Bi": 4.08, "Hf": 24.83, "O": 65.99, "Si": 5.1}, "method": "The learned potential PET-MAD-S 1.6 cooled 6 melts of about 99 atoms (starting temperature 4300 to 4500 K) at 94 to 99 K/ps, with its pressure corrected to DFT's, to 45% of their starting temperature, and then to 300 K in a few ps. r²SCAN+rVV10 then relaxed each glass's atoms and volume at 0 K. Springs kept the hot anions from pairing. So fast a quench leaves more disorder than a real glass has, and the composition may really crystallise or unmix. VASP then calculated the cells in r²SCAN+rVV10 at one k-point, without spin. A cell counts as relaxed if no force is over 0.15 eV/Å. A learned potential proposes how the ions follow a strain or a field, and directions in which it slides are pinned. That can leave one cell's modulus a fifth too high. The moduli are Voigt's averages, an upper bound. Neighbours are counted within 1.32 times the cation's usual distance to its three nearest anions, and their means are over the cations. The mean bond length averages each kind of bond's median. The formation energy is from the elements' crystals and molecules, whose runs had their own cutoff and k-meshes, with no correction. The electrons' responses are plain r²SCAN's. The spectrum is of independent electrons on a finer mesh, with the empty bands raised by HSE06's shift. Tauc's line is fitted where α is 30,000 to 200,000 per cm, and no gap is given where it ends well below the cells' lowest transitions. The index is at 633 nm, from ε∞ in a finite field, with that spectrum's dispersion.", "check_against_measurements": {"summary": "Against measurements on dense films and bulk glasses of oxides and oxynitrides, this method's mean error, and its root-mean-square error in a change, were: density 1% low and 5% (45 cases); Young's modulus 18% low and 21% (29 cases); index 1% high and 3% (34 cases); dielectric constant κ 3% low and 37% (76 cases); Tauc gap 13% low and 23% (31 cases, and 1 with no value). Over amorphous materials of all sorts, they were 1% high and 2% for 50 bond lengths, and 1% high and 13% for 53 coordination numbers. No formation energy or thermal conductivity was compared.", "properties": {"density": {"bar": "met", "least_change_taken_as_resolved": "12%"}, "Young's modulus": {"bar": "missed, with an error in a change of 21% (23% among films), against a bar of 11% and 64% for predicting no change", "least_change_taken_as_resolved": "26%"}, "refractive index": {"bar": "missed, with an error in a change of 4.1% among films, against a bar of 3.5% and 19% for predicting no change", "least_change_taken_as_resolved": "7%"}, "dielectric constant κ": {"bar": "missed, with an error in a change of 37% (45% among films), against a bar of 15% and 90% for predicting no change", "least_change_taken_as_resolved": "57%"}, "Tauc gap": {"bar": "missed, with an error in a change of 23%, against a bar of 9% and 39% for predicting no change", "least_change_taken_as_resolved": "26%"}, "mean bond length": {"bar": "missed, with an error in a change of 2.7% among films, against a bar of 2% and 22% for predicting no change", "least_change_taken_as_resolved": "4%"}, "mean coordination number": {"bar": "missed, with an error in a change of 13% (15% among films), against a bar of 10% and 69% for predicting no change", "least_change_taken_as_resolved": "17%"}}}, "density_g_per_cm3": {"mean": 8.258, "standard_error": 0.058, "cells": 6}, "youngs_modulus_gpa": {"mean": 123.651, "standard_error": 5.521, "cells": 6}, "refractive_index": {"mean": 2.052, "standard_error": 0.012, "cells": 4}, "static_dielectric_constant": {"mean": 17.687, "standard_error": 0.514, "cells": 4}, "tauc_gap_ev": {"mean": 4.741, "standard_error": 0.047, "cells": 4}, "mean_coordination": {"mean": 5.936, "standard_error": 0.047, "cells": 6}, "mean_bond_length_angstrom": {"mean": 2.083, "standard_error": 0.003, "cells": 6}, "formation_energy_ev_per_atom": {"mean": -3.354, "standard_error": 0.005, "cells": 6}, "reuss_lower_bound_on_youngs_modulus_gpa": 104.952, "neighbours": {"Bi": {"O": {"number": 6.0, "median_distance_angstrom": 2.351}}, "Hf": {"O": {"number": 6.304, "median_distance_angstrom": 2.1}}, "O": {"Bi": {"number": 0.367, "median_distance_angstrom": 2.351}, "Hf": {"number": 2.38, "median_distance_angstrom": 2.1}, "Si": {"number": 0.311, "median_distance_angstrom": 1.633}}, "Si": {"O": {"number": 4.067, "median_distance_angstrom": 1.633}}}, "spectrum": {"note": "Near and below the gap it includes the defect states that so fast a quench leaves.", "photon_energy_ev": [3.7, 4.2, 4.7, 5.2, 5.7, 6.2, 6.7, 7.2, 7.7], "epsilon_2": [0.0, 0.0, 0.051, 0.219, 0.879, 1.715, 2.935, 4.181, 4.957]}, "notes_on_the_results": {"remarks": ["HSE06's highest filled and lowest empty levels at Γ, which may be a defect's, lie 4.25, 4.86, 4.50, 4.69 eV apart in the cells. It puts the six levels on each side of the gap 0.98 eV further apart, on average, than r²SCAN does.", "Tauc's line is fitted to the cells' mean r²SCAN spectrum of independent electrons, raised by that much, where α is 30,000 to 200,000 cm⁻¹. α first reaches 10,000 cm⁻¹ at 4.80 eV and 100,000 cm⁻¹ at 5.70 eV.", "The cells' own indices are 2.085, 2.034, 2.049, 2.040, and those cells' mean density is 8.273 g/cm³."]}, "run_times": ["melt and quench on the learned potential PET-MAD-S 1.6 (with VASP's single points, to correct its pressure), 6 runs (97 to 100 atoms): 5,020 to 6,622 s each on 4 vCPUs (AMD EPYC, Intel Xeon).", "r²SCAN+rVV10 relaxation in VASP, 6 runs (97 to 100 atoms): 252 to 493 s each on 16 vCPUs (AMD EPYC, Intel Xeon).", "r²SCAN response to a field in VASP, 4 runs (97 to 100 atoms): 847 to 1,348 s each on 16 vCPUs (Intel Xeon).", "r²SCAN response to a field in VASP (again, by damped steps, as the Born charges had missed their sum rule), 4 runs (97 to 100 atoms): 1,319 to 1,554 s each on 16 vCPUs (AMD EPYC).", "r²SCAN+rVV10 force constants in VASP, 4 runs (97 to 100 atoms): 418 to 535 s each on 16 vCPUs (AMD EPYC, Intel Xeon).", "r²SCAN+rVV10 elastic constants in VASP, 6 runs (97 to 100 atoms): 749 to 1,390 s each on 16 vCPUs (AMD EPYC, Intel Xeon).", "HSE06 levels in VASP, 4 runs (97 to 100 atoms): 172 to 253 s each on 16 vCPUs (Intel Xeon).", "r²SCAN optical spectrum in VASP, 4 runs (97 to 100 atoms): 739 to 940 s each on 16 vCPUs (AMD EPYC, Intel Xeon)."]}